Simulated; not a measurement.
{"formula": "Ag2ScInO4", "space_group": "P-3m1", "property": "point defect", "of": {"defect": "Zr on Sc's site"}, "method": {"name": "r²SCAN supercell at one k-point, searched from several starting structures in PBEsol, relaxed in VASP, given its energies by single points in our DFT code, corrected for its size, and set against HSE06's band edges", "program": "VASP 6.6.1 for the supercells' structures, with our DFT code for their energies, our DFT code for the band edges and the permittivity, and pydefect 0.10.1 for the correction", "known_error": "Twenty donors' levels were 0.15 eV from measured ones on average, but the seven deeper than 0.1 eV were 0.4 off and the worst 1.4; formation energies were 0.5 eV off for Schottky and Frenkel pairs, nearly all in halides, and a like calculation of neutral oxygen vacancies was 0.8 eV off. All those tests but the oxygen vacancies' had VASP's energies for the supercells, and not our DFT code's. The cells weren't relaxed again in our DFT code, which would usually change the energies only slightly."}, "notes": ["Charges from +1 to −1 were calculated, in a supercell of 72 atoms whose images lie 9.7 Å apart. There, at one mean-value k-point, away from Γ, VASP relaxed ten defect structures with PBEsol, and then, with r²SCAN, the best at each charge that the defect held. A relaxation stops, often at its first step in the second functional, once it is predicted to gain under 4 meV more in the first or 8 meV in the second, and that gain is counted. One that runs out of steps may have up to 50 meV left. The size correction (after Kumagai and Oba) uses a static permittivity of 7.9 to 11.8 by axis.", "Only the nearest neighbours are listed, so longer bonds may be left out.", "The remaining notes are on the crystal's structure and ground state.", "r²SCAN puts Cu's and Ag's filled d levels too high, so such a compound's gap is typically 0.8 to 1.5 eV too narrow, and can close."], "caution": "Some of these results are doubtful; see the notes after them.", "values": {"host_band_gap_eV": 2.18, "stable_charges": [1, 0], "further_charges_may_be_stable": true, "transition_levels": [{"charges": "+1/0", "above_valence_band_eV": 2.13, "below_conduction_band_eV": 0.05, "kind": "shallow donor"}], "formation_energy_with_fermi_level_at_valence_band_top_eV": {"+1": -0.67, "0": 1.46}, "formation_energy_with_fermi_level_in_mid_gap_eV": 0.42, "growth_for_these_energies": {"chemical_potentials_from_elements_at_0_K_eV": {"Zr": -9.85, "Sc": -8.61}, "in_equilibrium_with": ["elemental Ag", "solid AgInO₂ from the Materials Project", "solid AgScO₂ from the Materials Project", "solid In₂O₃ from the Materials Project", "solid ZrO₂ from the Materials Project"]}}, "structure": {"cell": {"a": 3.243, "c": 12.524}, "sites": [["Ag", "2d", "1/3", "2/3", 0.246], ["Sc", "1a", 0, 0, 0], ["In", "1b", 0, 0, 0.5], ["O", "2d", "1/3", "2/3", 0.0805], ["O", "2d", "1/3", "2/3", 0.4126]], "relaxed_in": "r²SCAN", "starting_structure": "a calculated one from the Open Quantum Materials Database"}, "ground_state": {"method": "r²SCAN", "program": "our DFT code", "energy_above_hull_meV_per_atom": 3, "magnetic_order": "none"}, "notes_on_the_results": {"notes": ["Aligned by the mean electrostatic potential, HSE06's valence-band top lies 0.64 eV below r²SCAN's, and its conduction-band bottom 0.29 eV above r²SCAN's, whose gap is 1.26 eV with the supercell's settings. Unless it is said below, a deep level stays put while those edges move, so its depth changes by that edge's shift.", "The formation energies and levels are from single points in our DFT code with r²SCAN, at the same k-point, on the structures that VASP relaxed: the perfect cell's and the defect's at a charge of +1. The elements' energies are our DFT code's too, as the chemical potentials are. The structures, the spins, the orbitals that decide which states count and the band masses are VASP's. So are r²SCAN's own gap and band edges above.", "The level (+1/0) is shallow: no deeper state of its electron was found by a search that began in PBEsol, and a hydrogen-like model with a calculated band mass of 0.4 free-electron masses binds it by roughly 0.052 eV.", "At a charge of +1, it has 6 O at 2.11 Å, where Sc had 6 O at 2.13 Å.", "By these energies the crystal can't form from O₂ at 1000 K and 1 bar (−1.10 eV for O), so, of the growths that its competing phases allow, the one that needs the least of that gas is taken, whether or not it is the best. These energies put the crystal 3 meV per atom above its competing phases of other formulas, which is within the functional's error, so it is taken as level with them, which narrows the chemical potentials' range or fixes them.", "Where Zr has a partly filled d or f shell, its levels are less sure, since r²SCAN misplaces such a shell. At a charge of −1 the extra electrons spread widely from each of the search's usual starting structures that settled in PBEsol, whose conduction band lies too low. So four distorted starting structures were relaxed again at a k-point where that band lies 0.80 eV higher. None gave a settled structure with those electrons localised in the gap. A DX centre isn't ruled out.", "With the Fermi level less than 0.67 eV above the valence-band top its energy is below zero, so it would form until it had pushed the Fermi level back."]}, "run_times": {"this_property": ["Our DFT code, r²SCAN single point (8 atoms, 98 k-points): 7 s on 4 vCPUs (Intel Xeon).", "Our DFT code, HSE06 single point with band energies (8 atoms, 225 k-points, bands at 2 k-points): 63 s on 16 vCPUs (AMD EPYC).", "Our DFT code, r²SCAN single point with band energies (8 atoms, 225 k-points, bands at 4 k-points): 7 s on 4 vCPUs (Intel Xeon).", "Our DFT code, r²SCAN DFPT Γ-point phonons, permittivity and Born charges with their ground state (8 atoms, 225 k-points, further k-points of its own for the field's response): 25 s on 16 vCPUs (AMD EPYC).", "pydefect, finite-size charge corrections, 9 runs: 2 to 3 s each on 4 vCPUs (Intel Xeon), summing to 20 s.", "Our DFT code, r²SCAN single point, 2 runs (72 atoms, 1 k-point): 25 s (charged cell) and 30 s on 4 vCPUs (Intel Xeon).", "Its runs, timed or not, include those on the perfect crystal, and any on an element, but not those behind its hull of competing phases."]}}